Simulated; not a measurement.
{"title": "On NiCl₂(10-14) with one added NiCl₂ unit, one Ni atom takes 1 hfac in exchange for the surface's halide", "sort": "ligand exchange", "process": "A model of a step in thermal atomic layer etching. Materials and reagents are varied systematically, so this pair needn't be a known or workable etch.", "surface": "NiCl₂(10-14) with one added NiCl₂ unit. The reacting atom is the added Ni. As prepared it has 4 Cl as neighbours, of which 1 Cl is terminal. But the starting surface here is a rebuilt form that a search found, 0.07 eV below the prepared one in r²SCAN+rVV10, in which the Ni atom has moved 2.9 Å and has 4 Cl as neighbours.", "notation": "Each energy is that of its equation's right side less the left, so it's negative where energy is released. What isn't in square brackets is a gas. hfac is hexafluoroacetylacetonate.", "series": [{"series": "On chlorides, heavier halides and chlorinated surfaces, a metal atom takes 1 hfac in exchange for the surface's halide", "what_changes": "the surface", "here": "NiCl₂(10-14) with one added NiCl₂ unit"}, {"series": "On NiCl₂(10-14) with one added NiCl₂ unit, one Ni atom takes 1 of an anionic ligand in exchange for the surface's halide", "what_changes": "the ligand", "here": "hfac"}, {"series": "On NiCl₂(10-14) with one added NiCl₂ unit, one Ni atom takes one hfac after another", "what_changes": "their number", "here": 1}], "method": {"slab": "The slab was cut from the crystal, at r²SCAN+rVV10's lattice, as a stoichiometric and nonpolar one whose ending the learned potential PET-MAD chose. Both its sides were relaxed in r²SCAN+rVV10 before its lowest atoms were held. One formula unit was then put on top, in the lowest place that the potential found, as a model of a rough surface. Its ions start in high spin, all parallel. The searches for lower electronic states keep that order, and no Hubbard U is used. For this record DFT relaxed all but the 18 held atoms of the slab's 75 (Ni₂₅Cl₅₀), in a periodic cell of 12.48 by 12.48 Å at 112° (1.44 nm²) that is 30 Å high.", "dft": "Plane-wave PAW DFT in our DFT code, with a cutoff of 570 eV (around which the plane waves fade out), the Γ point alone, Gaussian smearing of 0.02 eV and a dipole correction. Each gas is one molecule in a box, at the same cutoff. Structures were converged on r²SCAN+rVV10's own forces, to 0.03 eV/Å unless a doubt says otherwise, by our optimiser, in which a learned potential only chooses the next point. Each energy is then a single point with a search for lower electronic states, magnetic ones included. The values in HSE06-D3(BJ), rev-vdW-DF2, RPBE and ωB97M-V are such single points on r²SCAN+rVV10's structures, and not those methods' own minima or saddles. RPBE has no dispersion term, so can put a state that dispersion binds, as it does a large adsorbed molecule, far too high.", "search": "Each changed surface was searched with the potential PET-MAD-S 1.6, learned from r²SCAN without spin, with D3(BJ) added, in 144 to 480 relaxations from random starts, short hot dynamics, ligands placed anew and hops of anions. That potential was shown Mg in place of Ni, and Zn for the reacting atom. The lowest forms were then annealed and ranked again by a second learned potential, for further starts. Only forms in which every ligand is whole and bonded to the reacting atom, and no other metal atom has moved by over 1.6 Å, were counted. Those counts include a deeper search, from new starts and with more moves of anions, for the surface without its Ni atom and 2 Cl. The vacancy was also searched without the limit on moves, which gained 0.1 eV at most. More starts were then made from these states' forms and their relatives' (with other ligands, or more or fewer, on this slab or a like one), and most were first relaxed and ranked with a second learned potential. Such a start led DFT to the given form of [the starting surface]. This record's counts and times leave out that ranking, and the starts that weren't kept. Molecules' shapes and spins were searched with the learned potential OrbMol-v2. DFT relaxed the lowest one or few of each, and its own lowest is given. A lower form may exist.", "crystal": "The bulk crystal is NiCl₂ in the space group R-3m, relaxed in r²SCAN+rVV10, with a 7×7×7 mesh of k-points. It starts as a ferromagnet, and its largest moment in μB ends at 1.7 in HSE06-D3(BJ), 1.5 in RPBE, 1.4 in rev-vdW-DF2, 1.6 in r²SCAN+rVV10 and 1.7 in ωB97M-V."}, "known_errors": ["This sort missed our check against the temperatures at which chlorosilanes and TiCl₄ begin to etch fluoride powders, which tests only an order. Over 17 cases, the energy of an atom's whole removal from one flat face in r²SCAN+rVV10 put 28 of 38 like pairs (74%) in the measured order, where the mark was 75% and chance gives 50%. Those cases rest on seven slabs, and no other ligand or sort of surface was tested.", "A search with twice the effort and another seed led DFT to a form of one of the changed surfaces over 0.1 eV lower in 11 of 46 repeated cases (by up to 1.33 eV). Those repeats were made without any deeper search. On halides, slabs with 1.5 to 2.1 times the atoms changed 12 cases' energies by 0.076 eV on average (2.1% of their mean size), and by at most 0.22. VASP, on the same structures and where it found the same total moments, changed 26 cases' energies by 0.035 eV on average (1.3% of their mean size), and by at most 0.18. A finer k-mesh changed 24 cases' energies by 0.007 eV on average (0.2% of their mean size), and by at most 0.08.", "With two or more ligands on the atom, one search alone can miss a far lower form. ", "Molecules and crystals passed our check of the changes between like cases, against measured or tabulated enthalpies, which include the vibrations that these energies lack. r²SCAN+rVV10's mean errors, with their shares of the enthalpies' mean size, were 0.17 eV (5%) for 19 sublimations of halides, 0.10 eV (9%) for 13 gaseous dimers and adducts, 0.31 eV (33%) for 9 gas reactions that each exchange two to four F for Cl (half of it from InF₃ alone) and 0.33 eV (35%) for 4 reactions that form gaseous acetylacetonates. In the first two groups its values mostly lie above the enthalpies. On r²SCAN+rVV10's structures the four shares were 4, 8, 50 and 52% in HSE06-D3(BJ); 11, 10, 39 and 46% in rev-vdW-DF2; 43, 42, 41 and 53% in RPBE; 4, 5, 35 and 24% in ωB97M-V.", "Energies are electronic ones, extrapolated to no smearing, with no zero-point, thermal or entropy terms and no spin–orbit coupling. They hold for this slab and coverage, and the slab's size wasn't varied for this case.", "These are differences between minima. No barrier was calculated, nor any decomposition of the ligands, and each gas is the one written molecule, though some would condense or form larger ones."], "values": [{"quantity": "energy to take up the last ligand from its acid", "definition": "[the starting surface] + Hhfac → [the surface with 1 hfac on its Ni atom and 1 Cl fewer] + HCl", "eV": {"r²SCAN+rVV10": -0.68, "HSE06-D3(BJ)": -0.53, "rev-vdW-DF2": -0.49, "RPBE": 0.3, "ωB97M-V": -0.74}, "agreement": "The 4 methods with dispersion agree on the sign, and span 0.25 eV, or 37% of r²SCAN+rVV10's value. RPBE, without dispersion, has the opposite sign to r²SCAN+rVV10."}, {"quantity": "energy for the atom to leave with its ligands", "definition": "[the surface with 1 hfac on its Ni atom and 1 Cl fewer] → [the surface without its Ni atom and 2 Cl] + NiCl(hfac)", "eV": {"r²SCAN+rVV10": 1.93, "HSE06-D3(BJ)": 1.75, "rev-vdW-DF2": 1.41, "RPBE": -0.14, "ωB97M-V": 1.96}, "agreement": "The 4 methods with dispersion agree on the sign, and span 0.55 eV, or 28% of r²SCAN+rVV10's value. RPBE, without dispersion, has the opposite sign to r²SCAN+rVV10."}, {"quantity": "energy for the atom to leave as its plain halide", "definition": "[the starting surface] → [the surface without its Ni atom and 2 Cl] + NiCl₂", "eV": {"r²SCAN+rVV10": 1.54, "HSE06-D3(BJ)": 1.44, "rev-vdW-DF2": 1.03, "ωB97M-V": 1.49}}, {"quantity": "energy of the whole removal from this site", "definition": "[the starting surface] + Hhfac → [the surface without its Ni atom and 2 Cl] + NiCl(hfac) + HCl", "eV": {"r²SCAN+rVV10": 1.25, "HSE06-D3(BJ)": 1.21, "rev-vdW-DF2": 0.92, "ωB97M-V": 1.22}}, {"quantity": "energy of the whole removal from the bulk crystal", "definition": "[one Ni atom's share of the bulk crystal] + Hhfac → NiCl(hfac) + HCl", "eV": {"r²SCAN+rVV10": 2.32, "HSE06-D3(BJ)": 2.33, "rev-vdW-DF2": 1.92, "RPBE": 0.92, "ωB97M-V": 2.34}, "agreement": "The 4 methods with dispersion agree on the sign, and span 0.42 eV, or 18% of r²SCAN+rVV10's value. RPBE, without dispersion, has the same sign as r²SCAN+rVV10."}], "notes": ["In rev-vdW-DF2 a slab has next to no gap where r²SCAN+rVV10 gives it one, so those values are less sure.", "HSE06-D3(BJ)'s values are less sure, since the program warned of the surface with 1 hfac on its Ni atom and 1 Cl fewer (dispersion reference change).", "RPBE's values are less sure, since the program warned of the starting surface (lower energy magnetic state)."], "states": {"about": "All of these are r²SCAN+rVV10's, unless a key names another method. An atom's number is its place in the cell, and a bonded neighbour is any atom within about 1.3 times the sum of the covalent radii. Atoms' moments are Hirshfeld's. A slab's gap and edges are those of the whole thin slab at its k-points, surface states and underside included, so they aren't the material's own. Where a molecule has no bound empty level, its LUMO is a state of its box. The dipole is the whole cell's, and is positive where its positive end is on top. Numbers differ from state to state. Positions are those of the reacting atom, its ligands and their bonded neighbours, or of the atoms around a vacancy, with the vacuum along +z.", "each": [{"state": "the starting surface", "formula": "Ni₂₅Cl₅₀", "other_starts_relaxed_by_dft_lie_higher_by_eV": [0.07], "bonded_neighbours_Å": {"Ni73": "Cl74 2.17, Cl75 2.17, Cl66 2.31, Cl57 2.39"}, "bonds_that_tie_it_to_the_surface_Å": {"Ni73": [2.17, 2.17, 2.31, 2.39]}, "bader_charges_e": {"Ni73": 1.08}, "moments_muB": {"cell": 50.0, "Ni73": 1.66, "sizes on the other Ni": "1.59 to 1.62"}, "gap_eV": {"r²SCAN+rVV10": 1.29, "HSE06-D3(BJ)": 3.14}, "band_edges_from_the_vacuum_eV": {"r²SCAN+rVV10": {"highest_filled": -6.88, "lowest_empty": -5.59}, "HSE06-D3(BJ)": {"highest_filled": -7.68, "lowest_empty": -4.53}}, "dipole_e_Å": -0.1, "positions_Å": "Cl57 4.58 16.04 13.82; Cl66 2.78 13.38 14.08; Ni73 3.72 14.78 15.66; Cl74 5.49 13.60 16.13; Cl75 1.97 15.98 16.12"}, {"state": "the surface with 1 hfac on its Ni atom and 1 Cl fewer", "formula": "Ni₂₅C₅HO₂Cl₄₉F₆", "other_starts_relaxed_by_dft_lie_higher_by_eV": [0.02, 0.2, 0.39], "bonded_neighbours_Å": {"Ni73": "O87 1.91, O75 1.95, Cl74 2.19, Cl66 2.28"}, "bonds_that_tie_it_to_the_surface_Å": {"Ni73": [2.19, 2.28]}, "ligands'_bonds_to_metal_atoms_Å": ["hfac: O75–Ni73 1.95, O87–Ni73 1.91"], "rise_from_its_starting_place_Å": 0.24, "bader_charges_e": {"Ni73": 1.21, "O75": -1.19, "O87": -1.17, "sum over the ligands": -0.68}, "moments_muB": {"cell": 50.0, "Ni73": 1.66, "sizes on the other Ni": "1.59 to 1.62"}, "gap_eV": {"r²SCAN+rVV10": 1.47, "HSE06-D3(BJ)": 3.16}, "band_edges_from_the_vacuum_eV": {"r²SCAN+rVV10": {"highest_filled": -6.36, "lowest_empty": -4.89}, "HSE06-D3(BJ)": {"highest_filled": -7.15, "lowest_empty": -3.99}}, "dipole_e_Å": 0.32, "positions_Å": "Cl66 2.62 13.20 13.64; Ni73 2.72 13.48 15.90; Cl74 4.90 13.65 16.05; O75 1.92 15.26 15.98; C76 0.80 15.45 16.55; C77 0.44 16.93 16.82; F78 -0.53 17.36 15.96; F79 1.49 17.72 16.69; F80 -0.06 17.07 18.05; C81 -0.13 14.51 16.96; C82 0.09 13.13 16.81; C83 -1.05 12.18 17.22; F84 -2.25 12.73 17.05; F85 -0.91 11.88 18.53; F86 -1.00 11.04 16.53; O87 1.14 12.56 16.42; H88 -1.06 14.84 17.38"}, {"state": "Hhfac", "formula": "C₅H₂O₂F₆", "bonded_neighbours_Å": {"H1": "O14 1.01"}, "bader_charges_e": {"H1": 0.65, "O14": -1.16}}, {"state": "HCl", "formula": "HCl", "bonded_neighbours_Å": {"H1": "Cl2 1.28"}, "bader_charges_e": {"H1": 0.29, "Cl2": -0.29}}, {"state": "the surface without its Ni atom and 2 Cl", "formula": "Ni₂₄Cl₄₈", "other_starts_relaxed_by_dft_lie_higher_by_eV": [0.0], "bonded_neighbours_Å": {"Cl57": "Ni16 2.41, Ni22 2.41, Ni23 2.41", "Cl65": "Ni22 2.30, Ni23 2.30", "Ni22": "Cl64 2.30, Cl65 2.30, Cl46 2.32, Cl55 2.41, Cl57 2.41", "Ni23": "Cl60 2.30, Cl65 2.30, Cl48 2.32, Cl72 2.41, Cl57 2.41", "Cl72": "Ni19 2.41, Ni23 2.41, Ni24 2.41", "Ni24": "Cl60 2.30, Cl61 2.30, Cl58 2.32, Cl72 2.41, Cl59 2.41", "Ni19": "Cl53 2.38, Cl50 2.39, Cl51 2.39, Cl58 2.39, Cl48 2.39, Cl72 2.41"}, "moments_muB": {"cell": 48.0, "sizes on the other Ni": "1.59 to 1.62"}, "gap_eV": {"r²SCAN+rVV10": 1.77, "HSE06-D3(BJ)": 3.66}, "dipole_e_Å": -0.01, "positions_Å": "Ni19 12.09 2.51 11.15; Ni22 6.80 3.92 13.48; Ni23 9.66 1.99 13.48; Ni24 12.52 0.06 13.48; Cl57 9.17 4.35 13.55; Cl65 7.41 1.73 13.86; Cl72 12.03 2.42 13.55"}, {"state": "NiCl(hfac)", "formula": "NiC₅HO₂ClF₆", "other_starts_relaxed_by_dft_lie_higher_by_eV": [0.28], "bonded_neighbours_Å": {"Ni1": "O15 1.88, O3 1.88, Cl2 2.07"}, "bader_charges_e": {"Ni1": 1.17, "Cl2": -0.54, "O3": -1.16, "O15": -1.16}, "moments_muB": {"molecule": 2.0, "Ni1": 1.6, "Cl2": 0.21}, "homo_lumo_gap_eV": {"r²SCAN+rVV10": 1.87, "HSE06-D3(BJ)": 3.96}, "positions_Å": "Ni1 10.43 9.93 7.95; Cl2 11.17 10.34 6.06; O3 8.64 9.86 8.51; C4 8.19 9.05 9.37; C5 6.68 9.19 9.61; F6 6.42 10.40 10.11; F7 6.02 9.05 8.46; F8 6.22 8.27 10.47; C9 8.92 8.11 10.10; C10 10.30 8.02 9.99; C11 11.07 7.05 10.90; F12 10.26 6.29 11.64; F13 11.84 6.24 10.16; F14 11.86 7.74 11.72; O15 11.05 8.68 9.22; H16 8.40 7.47 10.81"}, {"state": "NiCl₂", "formula": "NiCl₂", "bonded_neighbours_Å": {"Ni1": "Cl3 2.04, Cl2 2.04"}, "bader_charges_e": {"Ni1": 0.99, "Cl3": -0.49}, "moments_muB": {"molecule": 2.0, "Ni1": 1.55, "Cl2": 0.22, "Cl3": 0.22}}]}, "run_times": ["r²SCAN+rVV10 relaxation in our DFT code, with the learned potential PET-MAD choosing the steps, 9 runs (72 to 88 atoms): 136 to 835 s each on 16 vCPUs (AMD EPYC, Intel Xeon, Intel Xeon 6975P-C).", "r²SCAN+rVV10 single point in our DFT code, with a search for lower electronic states, 9 runs (72 to 88 atoms): 109 to 458 s each on 16 vCPUs (AMD EPYC, AMD EPYC 9755, Intel Xeon).", "search for low forms with the learned potential PET-MAD and D3(BJ), 5 runs (72 to 88 atoms): 688 to 1,167 s each on 16 vCPUs (AMD EPYC, Intel Xeon).", "search for low forms with the learned potential PET-MAD and D3(BJ) (75 atoms): 799 s on 32 vCPUs (AMD EPYC).", "rev-vdW-DF2 single point in our DFT code, with a search for lower electronic states, 3 runs (72 to 88 atoms): 93 to 314 s each on 16 vCPUs (AMD EPYC, AMD EPYC 9755).", "RPBE single point in our DFT code, with a search for lower electronic states, 3 runs (72 to 88 atoms): 63 to 228 s each on 16 vCPUs (AMD EPYC, AMD EPYC 9755, Intel Xeon).", "HSE06-D3(BJ) single point in our DFT code, with a search for lower electronic states (75 atoms): 23 s on one H100.", "ωB97M-V single point in our DFT code, with a search for lower electronic states, 2 runs (75 to 88 atoms): 65 to 90 s each on one H100.", "anneals by molecular dynamics, and relaxations with a learned potential, and not DFT, 3 runs (72 to 88 atoms): 84 to 115 s each on one shared H100.", "HSE06-D3(BJ) single point in our DFT code, with a search for lower electronic states (88 atoms): 2,442 s on 16 vCPUs (Intel Xeon).", "a run of our DFT code that needed more memory (88 atoms): 1,573 s on 16 vCPUs (Intel Xeon).", "search for a molecule's low forms with the learned potential OrbMol-v2, 4 runs (2 to 16 atoms): 9 to 82 s each on 8 vCPUs (AMD EPYC, Intel Xeon).", "r²SCAN+rVV10 relaxation of a molecule in our DFT code, with the learned potential OrbMol-v2 choosing the steps, 5 runs (2 to 16 atoms): 13 to 358 s each on 16 vCPUs (AMD EPYC).", "r²SCAN+rVV10 single point of a molecule in our DFT code, with a search for lower electronic states, 3 runs (15 to 16 atoms): 29 to 305 s each on 16 vCPUs (AMD EPYC, Intel Xeon).", "rev-vdW-DF2 single point of a molecule in our DFT code, with a search for lower electronic states, 2 runs (15 to 16 atoms): 20 to 96 s each on 16 vCPUs (AMD EPYC).", "RPBE single point of a molecule in our DFT code, with a search for lower electronic states, 2 runs (15 to 16 atoms): 13 to 69 s each on 16 vCPUs (AMD EPYC).", "HSE06-D3(BJ) single point of a molecule in our DFT code, with a search for lower electronic states, 3 runs (3 to 16 atoms): 13 to 30 s each on one H200.", "ωB97M-V single point of a molecule in our DFT code, with a search for lower electronic states, 3 runs (3 to 16 atoms): 22 to 44 s each on one H200.", "r²SCAN+rVV10 single point of a molecule in our DFT code, with a search for lower electronic states, 2 runs (2 to 3 atoms): 37 to 88 s each on 8 vCPUs (AMD EPYC).", "rev-vdW-DF2 single point of a molecule in our DFT code, with a search for lower electronic states, 2 runs (2 to 3 atoms): 21 to 54 s each on 8 vCPUs (AMD EPYC).", "RPBE single point of a molecule in our DFT code, with a search for lower electronic states, 2 runs (2 to 3 atoms): 9 to 25 s each on 8 vCPUs (AMD EPYC).", "HSE06-D3(BJ) single point of a molecule in our DFT code, with a search for lower electronic states (2 atoms): 17 s on 8 vCPUs (AMD EPYC).", "ωB97M-V single point of a molecule in our DFT code, with a search for lower electronic states (2 atoms): 60 s on 8 vCPUs (AMD EPYC).", "HSE06-D3(BJ) single point in our DFT code, with a search for lower electronic states (72 atoms): 20 s on one H200.", "ωB97M-V single point in our DFT code, with a search for lower electronic states (72 atoms): 67 s on one H200.", "r²SCAN+rVV10 single point of the bulk crystal in our DFT code, with a search for lower electronic states (3 atoms): 4 s on 16 vCPUs (AMD EPYC).", "rev-vdW-DF2 single point of the bulk crystal in our DFT code, with a search for lower electronic states (3 atoms): 5 s on 16 vCPUs (AMD EPYC).", "RPBE single point of the bulk crystal in our DFT code, with a search for lower electronic states (3 atoms): 4 s on 16 vCPUs (AMD EPYC).", "HSE06-D3(BJ) single point of the bulk crystal in our DFT code, with a search for lower electronic states (3 atoms): 46 s on 16 vCPUs (AMD EPYC).", "ωB97M-V single point of the bulk crystal in our DFT code, with a search for lower electronic states (3 atoms): 14 s on one H200."]}